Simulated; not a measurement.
{"material": "Pt₃Pb on O-terminated diamond(001)", "family": "contacts to diamond", "design": {"semiconductor": "diamond", "face": "(001)", "contact": "Pt3Pb", "termination": "O"}, "name": "Pt₃Pb on O-terminated diamond(001)", "semiconductor": "diamond", "semiconductor_face": "(001)", "contact": "Pt3Pb", "contact_structure": "relaxed from COD 1523554", "contact_space_group": "Pm-3m", "spin": "none, so any magnetic order is left out", "terminating_element": "O", "segregated_element": null, "method": "Periodic cells of alternating semiconductor and contact, each with two interfaces and its own orientation of the contact, which takes the strain. The learned potential PET-MAD chose each cell's endings and arrangement. Our DFT code then relaxed all but the semiconductor's middle in r²SCAN (PAW, 480 eV). A barrier joins r²SCAN's Fermi level to the bulk's HSE06 band edges through the electrostatic potential in that middle, with spin–orbit coupling in the valence edge. It and the interface energy are means of the cell's two interfaces. The interface energy is against the bulk semiconductor and the strained contact, whose strain energy is the learned potential's, at the chemical potentials given, which are in the middle of any range that is left free, and against the pure element for any added atoms. That with no reservoir has each cell at the potentials that favour it least, of those that the two crystals allow. A relaxation has settled once its forces are under 0.12 eV/Å and the next step promises under 0.03 eV, or once they are under 0.35 eV/Å and two steps have gained under 0.03 eV.", "check_against_measurements": {"summary": "This method failed its comparison with measurements on such contacts. Against published hole barriers of 38 contacts on bare or terminated diamond, it was 0.62 eV off (root mean square), and 0.31 eV too high on average. The difference between two contacts or terminations was 0.66 eV off, which ties with the 0.67 eV of predicting none. Compounds and interface energies are unchecked. That comparison came before terminated faces were made to keep their order, and a rerun of most of those cases was no better. The calculated gap is 5.30 eV, against a measured 5.47 (as quoted by Baumann and Nemanich, Journal of Applied Physics 83, 2072, 1998). So these values are this method's, and aren't known to be a real contact's.", "properties": {}}, "notes": ["with one cell, the barrier is that of the arrangement found, and another search could give a different one", "the interface energy includes the added atoms' binding, against their own gas or crystal, so it can be negative", "every interface is clean and at 0 K; the search lets the outer 3 to 4 Å of each crystal mix, which for a reactive metal can take up most or all of the contact, as that may be only 11 Å thick", "the search is short and can miss the lowest arrangement, and the barriers have no image lowering or band bending", "the k-mesh is shifted to leave out the zone's centre, so states at a band's very edge aren't sampled; a negative barrier means that the Fermi level lies in the band, and its size is rough", "VASP supplied the band edges' small steps from the k-mesh to the true extrema, and the spin–orbit shift", "each face has one terminating atom for each of its outer atoms, and the search favoured arrangements that keep that layer on it under the contact"], "electron_barrier_eV": 1.58, "hole_barrier_eV": 3.72, "hse06_band_gap_eV": 5.3, "interface_energy_J_per_m2": -0.85, "interface_energy_with_no_reservoir_J_per_m2": -0.77, "values_are": "means over the cells", "cells_without_a_result": 0, "barrier_standard_error_eV": 0.52, "barrier_standard_error_is": "from the 0.52 eV by which such a contact's cells usually scatter", "chemical_potentials_against_the_elements_eV": {"C": 0.0, "Pt": -0.08, "Pb": -0.24}, "cells": [{"contact_face": "(100)", "contact_strains_percent": [-2.7, -2.7], "area_angstrom2": 31.7, "formula": "C100O10Pb8Pt20", "electron_barrier_eV": 1.58, "hole_barrier_eV": 3.72, "interface_energy_J_per_m2": -0.85, "k_mesh": [6, 6, 1], "largest_force_eV_per_angstrom": 0.336, "relaxation_settled": true, "thickest_mixed_layer_angstrom": 0.0, "contact_atoms": 28, "contact_atoms_over_3.6_angstrom_from_the_semiconductors": 28, "structure_from_the_learned_potential": {"lattice_angstrom": [[2.518, 5.035, 0.0], [-5.035, 2.518, 0.0], [1.119, 0.539, 37.918]], "species": ["Pt", "Pt", "Pt", "Pt", "Pt", "Pt", "Pb", "Pb", "O", "O", "O", "O", "O", "C", "C", "C", "C", "C", "C", "C", "C", "C", "C", "C", "C", "C", "C", "C", "C", "C", "C", "C", "C", "C", "C", "C", "C", "C", "C", "C", "C", "C", "C", "C", "C", "C", "C", "C", "C", "C", "C", "C", "C", "C", "C", "C", "C", "C", "C", "C", "C", "C", "C", "C", "C", "C", "C", "C", "C", "C", "C", "C", "C", "C", "C", "C", "C", "C", "C", "C", "C", "C", "C", "C", "C", "C", "C", "C", "C", "C", "C", "C", "C", "C", "C", "C", "C", "C", "C", "C", "C", "C", "C", "C", "C", "C", "C", "C", "C", "C", "C", "C", "C", "O", "O", "O", "O", "O", "Pb", "Pb", "Pt", "Pt", "Pt", "Pt", "Pt", "Pt", "Pt", "Pb", "Pt", "Pb", "Pt", "Pt", "Pt", "Pt", "Pt", "Pb", "Pt", "Pb"], "cartesian_positions_angstrom": [[-4.12, 4.191, -14.266], [-1.602, 2.933, -14.264], [-2.858, 6.708, -14.263], [-0.344, 5.449, -14.262], [-3.488, 2.307, -12.409], [0.29, 3.56, -12.409], [-2.232, 4.819, -11.676], [-0.977, 1.052, -11.668], [1.264, 3.776, -8.793], [-3.774, 3.779, -8.801], [-1.254, 1.26, -8.796], [-1.253, 3.778, -8.798], [-1.246, 6.287, -8.796], [1.261, 5.026, -7.977], [1.26, 2.516, -7.973], [-1.255, 2.524, -7.98], [-3.773, 2.514, -7.981], [-1.257, 5.037, -7.972], [0.002, 2.519, -7.113], [0.004, 5.037, -7.112], [-2.515, 5.037, -7.109], [-2.514, 2.514, -7.115], [2.523, 5.038, -7.118], [-2.518, 1.257, -6.222], [0.004, 3.776, -6.225], [-2.513, 6.298, -6.224], [-2.517, 3.775, -6.224], [-0.004, 1.259, -6.229], [-1.261, 1.26, -5.334], [1.261, 3.78, -5.333], [-1.255, 6.295, -5.33], [-1.254, 3.774, -5.337], [-3.78, 3.77, -5.34], [1.261, 5.038, -4.441], [-3.779, 2.518, -4.445], [-1.256, 2.518, -4.444], [-1.26, 5.032, -4.446], [-3.778, 5.03, -4.453], [0.0, 5.036, -3.561], [-2.518, 2.518, -3.561], [-2.518, 5.036, -3.561], [0.0, 0.0, -3.561], [0.0, 2.518, -3.561], [0.0, 6.294, -2.67], [-2.518, 3.777, -2.67], [-2.518, 6.294, -2.67], [0.0, 1.259, -2.67], [0.0, 3.777, -2.67], [1.259, 3.777, -1.78], [-1.259, 1.259, -1.78], [-1.259, 3.777, -1.78], [-1.259, 6.294, -1.78], [-3.777, 3.777, -1.78], [1.259, 5.036, -0.89], [-1.259, 2.518, -0.89], [-1.259, 5.036, -0.89], [-3.777, 2.518, -0.89], [1.259, 2.518, -0.89], [-2.518, 5.036, 0.0], [0.0, 0.0, 0.0], [0.0, 2.518, 0.0], [0.0, 5.036, 0.0], [-2.518, 2.518, 0.0], [-2.518, 6.294, 0.89], [0.0, 1.259, 0.89], [0.0, 3.777, 0.89], [-2.518, 1.259, 0.89], [-2.518, 3.777, 0.89], [-1.259, 3.777, 1.78], [-1.259, 6.294, 1.78], [-3.777, 3.777, 1.78], [1.259, 3.777, 1.78], [-1.259, 1.259, 1.78], [-1.259, 5.036, 2.67], [-3.777, 2.518, 2.67], [1.259, 2.518, 2.67], [1.259, 5.036, 2.67], [-1.259, 2.518, 2.67], [0.0, 2.518, 3.561], [0.0, 5.036, 3.561], [-2.518, 2.518, 3.561], [-2.518, 5.036, 3.561], [0.0, 0.0, 3.561], [-2.522, 6.296, 4.451], [-0.006, 3.775, 4.449], [-2.524, 3.777, 4.448], [-0.008, 6.293, 4.448], [-0.005, 1.259, 4.448], [-1.265, 3.774, 5.337], [-1.264, 6.292, 5.341], [-3.783, 3.78, 5.337], [-1.265, 1.259, 5.335], [1.253, 3.776, 5.335], [-3.789, 2.52, 6.224], [-1.268, 5.031, 6.229], [-1.265, 2.516, 6.227], [1.256, 2.522, 6.227], [1.251, 5.033, 6.225], [-0.004, 2.517, 7.113], [-0.008, 5.036, 7.117], [-0.009, -0.0, 7.112], [-2.524, 5.036, 7.12], [-2.528, 2.515, 7.11], [-0.012, 1.26, 8.003], [-0.013, 6.297, 8.005], [-2.53, 6.299, 8.007], [-0.009, 3.775, 8.006], [-2.522, 3.772, 8.001], [-1.27, 1.258, 8.865], [-3.784, 3.773, 8.86], [-1.271, 6.302, 8.868], [1.249, 3.783, 8.869], [-1.266, 3.766, 8.871], [1.235, 2.512, 9.686], [-1.269, 2.516, 9.696], [-1.261, 5.036, 9.691], [1.247, 5.041, 9.696], [-3.785, 2.517, 9.691], [-1.109, 5.35, 12.554], [0.152, 1.589, 12.556], [-2.368, 2.847, 13.302], [1.412, 4.101, 13.303], [-1.738, 0.957, 15.151], [-0.478, 3.472, 15.153], [-4.256, 2.214, 15.153], [-2.998, 4.732, 15.155], [1.409, 4.102, 17.301], [0.15, 1.584, 17.249], [-2.368, 2.844, 17.302], [-1.107, 5.361, 17.246], [-0.482, 3.472, 19.401], [-2.999, 4.73, 19.403], [-4.258, 2.213, 19.402], [-1.74, 0.954, 19.402], [1.406, 4.1, 21.499], [0.148, 1.582, 21.561], [-2.37, 2.843, 21.5], [-1.11, 5.36, 21.558]]}, "structure_relaxed_in_r2scan": {"lattice_angstrom": [[2.518, 5.035, 0.0], [-5.035, 2.518, 0.0], [1.108, 0.566, 38.237]], "species": ["Pt", "Pt", "Pt", "Pt", "Pt", "Pt", "Pb", "Pb", "O", "O", "O", "O", "O", "C", "C", "C", "C", "C", "C", "C", "C", "C", "C", "C", "C", "C", "C", "C", "C", "C", "C", "C", "C", "C", "C", "C", "C", "C", "C", "C", "C", "C", "C", "C", "C", "C", "C", "C", "C", "C", "C", "C", "C", "C", "C", "C", "C", "C", "C", "C", "C", "C", "C", "C", "C", "C", "C", "C", "C", "C", "C", "C", "C", "C", "C", "C", "C", "C", "C", "C", "C", "C", "C", "C", "C", "C", "C", "C", "C", "C", "C", "C", "C", "C", "C", "C", "C", "C", "C", "C", "C", "C", "C", "C", "C", "C", "C", "C", "C", "C", "C", "C", "C", "O", "O", "O", "O", "O", "Pb", "Pb", "Pt", "Pt", "Pt", "Pt", "Pt", "Pt", "Pt", "Pb", "Pt", "Pb", "Pt", "Pt", "Pt", "Pt", "Pt", "Pb", "Pt", "Pb"], "cartesian_positions_angstrom": [[-4.105, 4.166, -14.522], [-1.589, 2.905, -14.52], [-2.848, 6.684, -14.523], [-0.332, 5.424, -14.522], [-3.479, 2.279, -12.546], [0.301, 3.535, -12.545], [-2.217, 4.794, -12.226], [-0.963, 1.02, -12.213], [1.266, 3.778, -8.796], [-3.776, 3.777, -8.806], [-1.255, 1.26, -8.799], [-1.256, 3.774, -8.796], [-1.264, 6.294, -8.796], [1.261, 5.036, -7.989], [1.262, 2.516, -7.99], [-1.256, 2.518, -7.988], [-3.775, 2.521, -7.99], [-1.256, 5.035, -7.992], [0.005, 2.518, -7.122], [0.001, 5.037, -7.122], [-2.514, 5.038, -7.124], [-2.516, 2.517, -7.122], [2.521, 5.038, -7.122], [-2.514, 1.26, -6.227], [-0.001, 3.779, -6.231], [-2.515, 6.294, -6.23], [-2.518, 3.776, -6.233], [0.003, 1.262, -6.229], [-1.256, 1.259, -5.337], [1.258, 3.776, -5.342], [-1.256, 6.295, -5.338], [-1.258, 3.778, -5.342], [-3.775, 3.779, -5.338], [1.257, 5.034, -4.445], [-3.773, 2.518, -4.448], [-1.259, 2.521, -4.446], [-1.258, 5.034, -4.447], [-3.776, 5.038, -4.447], [0.0, 5.036, -3.561], [-2.518, 2.518, -3.561], [-2.518, 5.036, -3.561], [0.0, 0.0, -3.561], [0.0, 2.518, -3.561], [0.0, 6.294, -2.67], [-2.518, 3.777, -2.67], [-2.518, 6.294, -2.67], [0.0, 1.259, -2.67], [0.0, 3.777, -2.67], [1.259, 3.777, -1.78], [-1.259, 1.259, -1.78], [-1.259, 3.777, -1.78], [-1.259, 6.294, -1.78], [-3.777, 3.777, -1.78], [1.259, 5.036, -0.89], [-1.259, 2.518, -0.89], [-1.259, 5.036, -0.89], [-3.777, 2.518, -0.89], [1.259, 2.518, -0.89], [-2.518, 5.036, 0.0], [0.0, 0.0, 0.0], [0.0, 2.518, 0.0], [0.0, 5.036, 0.0], [-2.518, 2.518, 0.0], [-2.518, 6.294, 0.89], [0.0, 1.259, 0.89], [0.0, 3.777, 0.89], [-2.518, 1.259, 0.89], [-2.518, 3.777, 0.89], [-1.259, 3.777, 1.78], [-1.259, 6.294, 1.78], [-3.777, 3.777, 1.78], [1.259, 3.777, 1.78], [-1.259, 1.259, 1.78], [-1.259, 5.036, 2.67], [-3.777, 2.518, 2.67], [1.259, 2.518, 2.67], [1.259, 5.036, 2.67], [-1.259, 2.518, 2.67], [0.0, 2.518, 3.561], [0.0, 5.036, 3.561], [-2.518, 2.518, 3.561], [-2.518, 5.036, 3.561], [0.0, 0.0, 3.561], [-2.515, 6.297, 4.451], [0.004, 3.776, 4.45], [-2.513, 3.774, 4.45], [0.004, 6.295, 4.45], [0.006, 1.259, 4.45], [-1.254, 3.776, 5.337], [-1.256, 6.294, 5.338], [-3.772, 3.778, 5.338], [-1.253, 1.262, 5.337], [1.26, 3.776, 5.338], [-3.766, 2.519, 6.225], [-1.251, 5.034, 6.228], [-1.248, 2.518, 6.228], [1.268, 2.52, 6.23], [1.269, 5.036, 6.226], [0.011, 2.519, 7.12], [0.008, 5.039, 7.116], [0.009, -0.001, 7.111], [-2.508, 5.034, 7.118], [-2.506, 2.52, 7.114], [0.003, 1.257, 8.009], [0.006, 6.297, 8.007], [-2.512, 6.298, 8.006], [0.006, 3.78, 8.007], [-2.513, 3.775, 8.007], [-1.256, 1.266, 8.879], [-3.774, 3.775, 8.876], [-1.253, 6.287, 8.879], [1.265, 3.78, 8.876], [-1.253, 3.778, 8.878], [1.269, 2.516, 9.679], [-1.255, 2.526, 9.689], [-1.261, 5.034, 9.691], [1.262, 5.04, 9.686], [-3.768, 2.511, 9.679], [-1.111, 5.365, 13.019], [0.15, 1.583, 13.047], [-2.365, 2.847, 13.381], [1.405, 4.102, 13.381], [-1.739, 0.956, 15.349], [-0.481, 3.475, 15.346], [-4.257, 2.213, 15.347], [-2.999, 4.732, 15.346], [1.408, 4.1, 17.439], [0.148, 1.584, 17.421], [-2.369, 2.846, 17.439], [-1.11, 5.362, 17.421], [-0.481, 3.472, 19.525], [-2.999, 4.732, 19.529], [-4.258, 2.214, 19.527], [-1.74, 0.955, 19.524], [1.405, 4.103, 21.614], [0.149, 1.584, 21.638], [-2.367, 2.842, 21.614], [-1.111, 5.361, 21.637]]}}], "notes_on_the_results": {"notes": ["the search could add or remove atoms at the chemical potentials given, as if from a reservoir, and the interface energy includes what that gained; had the two crystals been their only source, with pure elements left over, the same cells would give −0.77 J/m², or less if those elements reacted in turn"]}, "run_times": ["structure search with the learned potential PET-MAD (138 atoms): 1,351 s on 16 vCPUs (AMD EPYC).", "r²SCAN relaxation in our DFT code (138 atoms): 342 s on 16 vCPUs (Intel Xeon).", "r²SCAN single point in our DFT code (138 atoms): 571 s on 16 vCPUs (Intel Xeon)."]}